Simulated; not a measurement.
{"fragment": "RuCl4", "formula": "RuCl4", "covered_by": "Si*, 14 in the cell, or 14.4 a nm²", "face": "CsCl-type RuSi(110)", "about": "Part of a network of reactions for the thermal atomic layer deposition of RuSi on itself. The slab was cut from the crystal at rev-vdW-DF2's lattice (a = 2.931 Å), and is 6.3 Å thick, with its lowest 50% of atoms held and Ru and Si outermost. In rev-vdW-DF2 it had the lowest surface energy of 8 endings of 5 low-index faces that aren't polar, each in its smallest cell, at chemical potentials midway between those of the film's equilibria with its two neighbouring solids. In rev-vdW-DF2's tests of this slab with Cl, CO and an adatom, a finer k-mesh than the energies' moved an energy of adsorption by up to 0.03 eV (1.5%), a wider cell (where the site was the same) by 0.02 eV (1.1%), and more held layers by 0.04 eV (2.2%), where the percentages are of those energies' mean size. The film is taken to be this form of the crystal, though it may grow in another, or be amorphous.", "method": "Plane-wave PAW DFT in our DFT code. rev-vdW-DF2 made the structures and vibrations, from starts that learned potentials proposed, and r²SCAN+rVV10, optB88-vdW and RPBE are single points on those structures. optB88-vdW is close kin to rev-vdW-DF2, so their agreement shows little. RPBE has no dispersion, so it binds large fragments too weakly, to the slab and to each other. A star marks what is adsorbed. Energies are electronic, with no zero-point energy unless they say so. PET-MAD ran with D3 dispersion. The slab is Ru32Si32, with its lowest 32 atoms held, in a cell of 0.97 nm² by 27.5 Å, with a dipole correction. Its k-mesh is 2×2 shifted for structures and 3×3 for energies, which are extrapolated from a Gaussian smearing of 0.2 eV. Each energy had a search for lower electronic states. rev-vdW-DF2's also tested for a magnet, and the other methods have spin only where it found one. In a bond or a structure the slab's atoms are marked (s) and the layer's (l), and z is from the slab's highest atom under the layer alone. Atoms count as bonded within 1.22 times the sum of their covalent radii plus 0.1 Å, and hollows of different stacking aren't told apart. Wavenumbers are with the slab held still, so by the reduced mass the stretch of a bond to one of its atoms is too low, by up to about half where that atom is much the lighter. The layer is held still too, so the stretch of a heavy atom's bond to one of its light atoms can be several times too low. The layer serves as the surface. Its atoms stay near their places in the lowest arrangement found in which all touch the slab, and none of the slab's moves by over about 1.8 Å. Each energy is taken against that layer alone. Whatever the equation names is added to the whole layer. Whether such a layer would form, or last at a process's temperature, isn't tested here.", "the_layer_alone_in_rev-vdW-DF2": {"copies_by_their_bonds": {"Si to 1 Ru and 1 Si": 10, "Si to 2 Ru and 1 Si": 4}, "contacts_of_bonding_length_between_copies": {"Si–Si": 22}}, "known_errors": ["Against 9 binding energies of H, O and small molecules on Ru, Rh and Ir, derived from measurements, the mean absolute error was 0.33 eV (29% of the mean size) in rev-vdW-DF2, 0.49 (43%) in r²SCAN+rVV10, 0.33 (29%) in optB88-vdW and 0.29 (25%) in RPBE. In rev-vdW-DF2, all of them were too strong. RPBE's error is mostly that of NH₃ and two alkanes, which it binds too weakly or not at all. In rev-vdW-DF2, 7 differences between them of over 0.2 eV (0.61 on average) were 25% off, and 100% had the right sign. So rev-vdW-DF2 missed our pass mark (0.2 eV and 25%, with differences under 50% off and 85% right in sign). Trends between faces are barely tested. No measured case had a halogen, a precursor or a large ligand, or was on Mo or a compound.", "In all 26 whole reactions that were checked against tabulated enthalpies (of metal halides, carbonyls and RuO₄), all four methods put the way from the gaseous precursor to the film too far uphill, by a mean 1.6 to 1.9 eV a molecule (47% to 57% of the mean size). Their spread doesn't show this error, and how it's shared among the steps is unknown.", "That check is of clean faces. Among spectators only two values were checked, water's binding among O on Ru and CO's barrier to burning among O on Rh (with 0.44 of a layer, against the measured 0.5), and the mean absolute error was 0.18 eV (20% of the mean size) in rev-vdW-DF2, 0.33 (37%) in r²SCAN+rVV10, 0.18 (21%) in optB88-vdW and 0.27 (30%) in RPBE. These are too few for a pass.", "A lower arrangement may exist. A fragment that is no step's reactant has seldom had such a start.", "Of 161 random states and tops on covered faces, a search twice as long from another seed found one lower by over 0.1 eV for 29 (18%), by 1.12 eV at most, and only a higher one for 25. It found one for 1 of the 2 that had none.", "In 14 random cases with no spin in the narrower cells, VASP's r²SCAN+rVV10 gave the saddles' heights over their two ends within 0.008 eV of this program's on average (1.0% of their mean size), and 0.04 eV at worst."], "search": "The learned potential PET-MAD relaxed 112 starts, and then 96 changes to the lowest. The starts brought the free molecule down onto the layer, so a lower form may lie behind a barrier. Another learned potential relaxed the lowest again, with more starts. DFT relaxed 5 of the proposed structures.", "reaction": "RuCl4(g) → RuCl4*", "its_energy_eV": {"covered": {"rev-vdW-DF2": -4.13, "r²SCAN+rVV10": -4.16, "optB88-vdW": -4.23, "RPBE": -2.52, "range": "1.71 eV, 45% of their mean size (0.10 eV without RPBE)", "signs": "agree"}, "clean": {"rev-vdW-DF2": -4.35, "r²SCAN+rVV10": -4.6, "optB88-vdW": -4.27, "RPBE": -2.34}}, "rise_from_the_clean_face_eV": {"rev-vdW-DF2": 0.22, "r²SCAN+rVV10": 0.44, "optB88-vdW": 0.04, "RPBE": -0.18, "range": "0.62 eV, 282% of their mean size (0.40 eV without RPBE)", "signs": "differ, but only by RPBE's"}, "in_rev-vdW-DF2": {"bonded": "Ru to 2 Si; Cl to 1 Si (×4)", "bonded_on_the_clean_face": "Ru to 2 Ru and 1 Si; Cl to 1 Ru (×4)", "bonds_to_the_slab_Å": {"Ru1–Si(l)": [2.41, 2.43], "Cl2–Si(l)": [2.39], "Cl3–Si(l)": [2.71], "Cl4–Si(l)": [2.38], "Cl5–Si(l)": [2.31]}, "own_bonds_Å": {"Ru1–Cl2": 2.4, "Ru1–Cl3": 2.35, "Ru1–Cl4": 2.37, "Ru1–Cl5": 2.41}, "bader_charge_e": -1.79, "bader_charges_e": {"Ru1": 0.35, "Cl2": -0.55, "Cl3": -0.5, "Cl4": -0.51, "Cl5": -0.58}, "work_function_eV": {"the_layer_alone": 4.31, "with_it": 5.2}, "wavenumbers_cm-1": "58 63 70 124 136 149 155 156 179 187 208 236 262 294 314", "structure_Å": "Ru1 0.00 0.00 4.34; Cl2 2.33 -0.42 4.73; Cl3 -2.29 0.39 4.71; Cl4 -0.37 -2.24 5.03; Cl5 0.34 2.36 4.67; Si(l) 0.72 0.22 2.03; Si(l) -0.63 -1.67 2.73; Si(l) 3.00 -0.61 2.45; Si(l) -3.40 0.55 2.24; Si(l) 0.26 2.99 2.45"}, "notes": ["Each method takes the free molecule at its own lowest spin, with 0 unpaired electrons in rev-vdW-DF2, but 4 in r²SCAN+rVV10. On the surface they all began from rev-vdW-DF2's spin, so one that favours another may bind it too weakly, by up to several tenths of an eV."], "run_times": ["a search for a fragment's layers with the learned potential PET-MAD (84 atoms): 1,604 s on 16 vCPUs (AMD EPYC).", "anneals by molecular dynamics, and relaxations with a learned potential, and not DFT (78 atoms): 102 s on one shared H100.", "relaxations with a learned potential, and not DFT, 2 runs (78 to 83 atoms): 2 to 83 s each on one shared H100.", "rev-vdW-DF2 relaxation of a slab in our DFT code, 10 runs (78 to 83 atoms): 53 to 1,418 s each on 16 vCPUs (AMD EPYC, Intel Xeon).", "rev-vdW-DF2 single point on a slab in our DFT code, with a search for lower electronic states, 4 runs (78 to 83 atoms): 35 to 262 s each on 16 vCPUs (AMD EPYC, Intel Xeon).", "a search for a fragment's poses with the learned potential PET-MAD (83 atoms): 989 s on 16 vCPUs (Intel Xeon).", "r²SCAN+rVV10 single point on a slab in our DFT code, with a search for lower electronic states, 2 runs (78 to 83 atoms): 129 to 134 s each on 16 vCPUs (AMD EPYC, Intel Xeon).", "optB88-vdW single point on a slab in our DFT code, with a search for lower electronic states, 2 runs (78 to 83 atoms): 30 to 31 s each on 16 vCPUs (AMD EPYC).", "RPBE single point on a slab in our DFT code, with a search for lower electronic states, 2 runs (78 to 83 atoms): 29 to 45 s each on 16 vCPUs (AMD EPYC, Intel Xeon).", "rev-vdW-DF2 force constants of an adsorbate by finite differences in our DFT code (83 atoms): 409 s on 16 vCPUs (AMD EPYC)."]}